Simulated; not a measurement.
{"formula": "NH4K5Zn4Sn5S17", "space_group": "I-4m2", "property": "surface energy and band edges", "of": {"face": "(1 1 2)", "terminations": ["S (out of ZnS2), with Sn (out of SnS2) at 0.73 Å, 2 S (out of ZnS3) at 1.18 Å, K at 1.60 Å, ZnS (out of ZnS3) at 1.77 Å, 2 S (out of SnS2) at 2.33 Å, S at 2.50 Å, Sn at 2.61 Å, ZnS (out of ZnS2) at 2.95 Å, K3SnS (out of NK3SnS) at 3.60 Å, ZnS2 at 4.23 Å and Sn at 4.58 Å beneath it as cut", "H, with H at 0.51 Å, N (out of NK3SnS) at 0.80 Å, H at 1.09 Å, S (out of ZnS2) at 1.41 Å, H at 1.59 Å, Sn (out of SnS2) at 2.14 Å, 2 S (out of ZnS3) at 2.59 Å, K at 3.02 Å, ZnS (out of ZnS3) at 3.18 Å, 2 S (out of SnS2) at 3.75 Å, S at 3.92 Å, Sn at 4.03 Å, H at 4.21 Å, ZnS (out of ZnS2) at 4.36 Å and H at 4.72 Å beneath it as cut"]}, "method": {"name": "r²SCAN+rVV10 on a slab", "program": "dft"}, "notes": ["The cut isn't flat, but goes round some atoms.", "The cut breaks 9.5 K–S (3.13 to 3.98 Å) and 0.9 Sn–S (2.47 Å) bonds per nm², for the two new faces together.", "The slab's two sides differ, so its energy and stress are their means, and any pair of numbers is in the order of the terminations.", "The slab is bare and stoichiometric. A learned potential (PET-OMat) chose its cut.", "The values leave out spin–orbit coupling.", "The remaining notes are on the crystal's structure and ground state.", "The gap in r²SCAN+rVV10 is typically 20 to 30% too narrow, by our tests."], "caution": "Some of these results are doubtful; see the notes after them.", "values": {"mean_surface_energy_J_per_m2": null, "ionisation_energy_eV": null, "electron_affinity_eV": null}, "structure": {"cell": {"a": 13.813, "c": 9.343}, "sites": [["K", "2a", 0, 0, 0], ["K", "8g", 0.2636, 0.2636, 0], ["Zn", "8i", 0.1386, 0, 0.3583], ["Sn", "2c", 0, 0.5, 0.25], ["Sn", "8i", 0.224, 0, 0.7285], ["N", "2d", 0, 0.5, 0.75], ["H", "8i", 0.44, 0, 0.1855], ["S", "2b", 0, 0, 0.5], ["S", "8i", 0.2825, 0, 0.4886], ["S", "8i", 0.3585, 0, 0.9022], ["S", "16j", 0.1363, 0.1428, 0.7872]], "relaxed_in": "r²SCAN+rVV10", "starting_structure": "a measured one from the Crystallography Open Database", "slab": {"atoms": 180, "thickness_A": 21.1, "surface_cell": {"a": 10.83, "b": 19.54, "gamma": 90.0}}}, "ground_state": {"method": "r²SCAN+rVV10", "program": "dft", "energy_above_hull_meV_per_atom": 17, "magnetic_order": "none"}, "notes_on_the_results": {"notes": ["As cut, the slab has an electric field inside, from a polar cut or from charge that passes between its sides, and it wasn't relaxed. Another termination of this face needn't have one. Such a field tilts a slab's levels, and makes its energy depend on its thickness. So its figures are unreliable, and none is given as a value."], "on_the_method": {"known_error": "None applies, since it gives no value."}}, "run_times": {"this_property": ["The learned potential PET-OMat, first guess at the structure, which DFT may not use (36 atoms): 12 s on 4 vCPUs (AMD EPYC).", "The learned potential PET-OMat, screening and relaxations of candidate slabs, 5 runs: from 1.9 min (at most 128 atoms, 1 face) to 15 min (at most 128 atoms, 9 faces) on 16 vCPUs, summing to 39 min.", "r²SCAN+rVV10 single point, 17 runs: from 20 s (36 atoms, 24 k-points) to 6.5 min (108 atoms, 25 k-points, cell with vacuum) on 16 vCPUs, summing to 45 min.", "r²SCAN+rVV10 single point, 2 runs (36 atoms): 74 s (16 k-points) and 87 s (18 k-points) on 4 vCPUs (Intel Xeon).", "r²SCAN+rVV10 single point (180 atoms, 15 k-points, cell with vacuum): 9.2 min on 32 vCPUs (Intel Xeon).", "r²SCAN+rVV10 relaxation in a fixed cell, 5 runs (cell with vacuum): from 66 s (108 atoms, 4 k-points, 7 steps) to 9.0 min (108 atoms, 16 k-points, 14 steps) on 16 vCPUs, summing to 16 min.", "r²SCAN+rVV10 single point with band energies, 3 runs: from 24 s (36 atoms, 3×3×3 k-mesh, bands at 1 k-point) to 7.9 min (108 atoms, 30 k-points, bands at 14 k-points, cell with vacuum) on 16 vCPUs, summing to 14 min.", "HSE06 single point with band energies (36 atoms, 3×3×3 k-mesh, bands at 2 k-points): 81 s on 32 vCPUs (Intel Xeon).", "HSE06 single point (72 atoms, 2 k-points, cell with vacuum): 61 s on 16 vCPUs (AMD EPYC).", "Together these used 36 vCPU-hours.", "These runs were for 5 cuts of its faces together."]}}